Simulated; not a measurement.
{"formula": "V2RhPd2Pt", "space_group": "Pmc2_1", "property": "Bader charges", "method": {"name": "r²SCAN, with Bader's analysis of the density", "program": "our DFT code", "known_error": "In our tests on over 100 crystals, our DFT code's and VASP's mean charges of an element differed by 0.01 e in the median, and by about 0.3 e at most, in perchlorates, where our DFT code's match a calculation with all the electrons."}, "notes": ["A Bader charge is not an oxidation state: in a salt it's usually smaller, and in an alloy it also counts how the atoms share the space.", "Our own script averages the atoms' charges, and gives any maximum of the density on a bond between two like atoms of a non-metal or metalloid to those atoms.", "Electrons between the atoms, as in an electride, count as an atom's unless the density has a maximum there.", "The values leave out spin–orbit coupling.", "The remaining notes are on the crystal's structure and ground state.", "r²SCAN can give a metal moments that are too large, or that the real one lacks, and can choose the wrong order.", "r²SCAN's large moments on V made several metals' volumes over 5% too large in our tests."], "caution": "The crystal's structure or ground state is in some doubt; see the notes after the results.", "values": {"mean_charges_e": {"V": 1.22, "Rh": -0.46, "Pd": -0.52, "Pt": -0.94}, "mean_basin_volumes_Å3": {"V": 9.8, "Rh": 15.6, "Pd": 16.2, "Pt": 18.3}}, "structure": {"cell": {"a": 3.86, "b": 8.188, "c": 5.443}, "sites": [["V", "2a", 0, 0.1661, 0], ["V", "2b", 0.5, 0.3482, 0.275], ["Rh", "2a", 0, 0.4845, 0.0274], ["Pd", "2a", 0, 0.1706, 0.5001], ["Pd", "2b", 0.5, 0.0107, 0.2477], ["Pt", "2b", 0.5, 0.3314, 0.7717]], "relaxed_in": "r²SCAN", "starting_structure": "a calculated one from the Alexandria database"}, "ground_state": {"method": "r²SCAN", "program": "our DFT code", "energy_above_hull_meV_per_atom": 51, "magnetic_order": "antiferromagnetic"}, "notes_on_the_results": {"notes": ["The remaining notes are on the crystal's structure and ground state.", "In its magnetic order, a distortion shifts atoms by up to 0.01 Å, which is averaged out in the structure that is given."]}, "run_times": {"this_property": ["Our DFT code, r²SCAN single point with Bader charges (24 atoms, 280 k-points, spin-polarised): 4.5 min on 16 vCPUs (Intel Xeon)."]}}